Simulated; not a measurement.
{"formula": "CsAg7S4", "space_group": "P4/n", "property": "effective masses", "method": {"name": "r²SCAN without spin–orbit coupling or phonons, as the bare bands' conductivity masses, averaged over each edge's carriers at 300 K", "program": "The DFT code and BoltzTraP2 26.3.1"}, "notes": ["A carrier's mass is the harmonic mean over directions.", "The distance to the next band is the least at one k-point, among the states within 0.1 eV of the edge.", "The remaining notes are on the crystal's structure and ground state.", "r²SCAN puts Cu's and Ag's filled d levels too high, so such a compound's gap is typically 0.6 to 1.1 eV too narrow, and can close."], "caution": "Some of these results are doubtful; see the notes after them.", "structure": {"origin_choice": 2, "cell": {"a": 11.223, "c": 8.444}, "sites": [["Cs", "2c", 0.25, 0.25, 0.1176], ["Cs", "2c", 0.25, 0.25, 0.6219], ["Ag", "4d", 0, 0, 0], ["Ag", "8g", 0.0198, 0.5395, 0.6614], ["Ag", "8g", 0.109, 0.7101, 0.387], ["Ag", "8g", 0.1148, 0.7315, 0.8796], ["S", "8g", 0.0048, 0.8048, 0.6274], ["S", "8g", 0.011, 0.8103, 0.1355]], "relaxed_in": "r²SCAN", "starting_structure": "a measured one from the Crystallography Open Database"}, "values": {"electron_mass_mₑ": 0.42, "electron_density_of_states_mass_mₑ": 0.4, "effective_density_of_conduction_states_at_300_K_per_cm3": 6.2e+18, "conduction_bottom_at": "Γ", "distance_to_the_next_conduction_band_eV": 0.52, "hole_mass_mₑ": 0.96, "hole_masses_by_direction_mₑ": {"in the ab plane": 9.3, "along c": 0.35}, "hole_density_of_states_mass_mₑ": 2.6, "effective_density_of_valence_states_at_300_K_per_cm3": 1e+20, "valence_top_at": "Γ", "distance_to_the_next_valence_band_eV": 0.0}, "ground_state": {"method": "r²SCAN", "program": "dft", "energy_above_hull_meV_per_atom": 6, "magnetic_order": "none"}, "notes_on_the_results": {"notes": ["The gap of these bands, 0.81 eV, is well under HSE06's with spin–orbit coupling, 1.35, so their edges may be other states than the real ones, or have other shapes."], "on_the_method": {"known_error": "These bands' gap is far from HSE06's, which our tests don't cover, and a light band's mass can then be off by a factor of two or more."}}, "run_times": {"this_property": ["r²SCAN single point with band energies, 8 runs (48 atoms, 24 k-points): from 14 s (bands at 12 k-points) to 5.7 min (bands at 160 k-points) on 16 vCPUs, summing to 25 min.", "BoltzTraP2, band interpolation and Boltzmann transport (48 atoms, 7 bands, 474 irreducible k-points): 6 s on 4 vCPUs (AMD EPYC).", "Together these used 6.7 vCPU-hours."]}}